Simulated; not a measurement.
{"formula": "CaMn2O4", "space_group": "P2_1/m", "property": "orbital make-up of the electronic states", "method": {"name": "r²SCAN+U (U = 1.7 eV on Mn), with Löwdin's projections of the states", "program": "our DFT code", "known_error": "In our tests on eleven compounds of Cr to Ni, VASP's U, which acts on other orbitals than our DFT code's, gave the d states 1 to 9 points more of the valence edge, in one made the lowest empty state another band's, and moved the d states' centre up by up to 0.4 eV and the anion's p down by up to 0.6 in the five where those were compared, while another choice of orbitals often changes a share by 10 to 60% of itself."}, "notes": ["Our DFT code projects the states on free atoms' orbitals, made orthogonal by Löwdin's method, and our own script averages over energy, so counts and shares are approximate.", "A shell's centre is the mean energy of the middle 80% of its filled states, over all its element's atoms, and its marks are the means around their 10% and 90% points. Its count includes its share of the bonds, so a formally empty shell has one too.", "What a shell has below the lowest energy that is counted, as in the 2s bands of N, O and F, is left out, so its count can be short.", "Energies are from the valence-band top, and states are counted down to −12 eV. A shell may have gaps between its marks, so its centre is a mean and needn't be a level. Weight in a distant band can pull a mark far out, and the centre too.", "The U lowers the filled states of the shell that it acts on and raises the empty ones, so these figures depend on its size.", "The shares of the highest filled and the lowest empty state are means over any states that are degenerate with them. Those within 0.3 eV can differ, since a flatter band nearby can outweigh that state.", "The rest of the states lies in shells that aren't named, such as most elements' outer s, or in no orbital, as between the atoms. Most metals' empty p shells aren't projected on, so their neighbours' counts and shares take in part of that weight.", "The empty d shell of Ca is projected on for the shares, and not for the counts.", "The d shell of Ca is wide enough to take in part of the neighbours' states, so its weight in the filled states can be too high.", "The remaining notes are on the crystal's structure and ground state.", "In our tests on oxides, the gap in r²SCAN with a U missed measured ones by 0.5 eV on average, and was about as often too wide as too narrow.", "r²SCAN+U can choose the wrong magnetic order, or give one to a crystal that really has none."], "caution": "The crystal's structure or ground state is in some doubt; see the notes after the results.", "values": {"filled_shells": {"Mn 3d": {"electrons_per_atom": 4.9, "centre_eV": -3.71, "lower_mark_eV": -5.8, "upper_mark_eV": -1.2}, "O 2p": {"electrons_per_atom": 5.2, "centre_eV": -3.41, "lower_mark_eV": -5.5, "upper_mark_eV": -1.5}}, "shares_within_0.3_eV_of_the_valence_band_top_percent": {"O 2p": 53, "Mn 3d": 43, "Ca 3d": 1, "the rest": 4}, "shares_within_0.3_eV_of_the_conduction_band_bottom_percent": {"Mn 3d": 54, "O 2p": 36, "Ca 3d": 3, "the rest": 7}, "shares_of_the_highest_filled_state_percent": {"O 2p": 56, "Mn 3d": 39, "Ca 3d": 1, "the rest": 4}, "shares_of_the_lowest_empty_state_percent": {"Mn 3d": 55, "O 2p": 32, "Ca 3d": 4, "the rest": 9}}, "structure": {"cell": {"a": 5.09, "b": 11.07, "c": 6.188, "beta": 96.24}, "sites": [["Ca", "2e", 0.1324, 0.25, 0.2802], ["Ca", "2e", 0.4986, 0.25, 0.8056], ["Mn", "2a", 0, 0, 0], ["Mn", "2c", 0, 0, 0.5], ["Mn", "4f", 0.4999, 0.0139, 0.2572], ["O", "4f", 0.1729, 0.5983, 0.7259], ["O", "4f", 0.2015, 0.5909, 0.2204], ["O", "4f", 0.3089, 0.1101, 0.0375], ["O", "4f", 0.3164, 0.1014, 0.5367]], "relaxed_in": "r²SCAN+U (U = 1.7 eV on Mn)", "starting_structure": "a calculated one from the Materials Project"}, "ground_state": {"method": "r²SCAN+U", "program": "our DFT code", "energy_above_hull_meV_per_atom": 41, "magnetic_order": "antiferromagnetic"}, "notes_on_the_results": {"notes": ["The remaining notes are on the crystal's structure and ground state.", "The crystal's relaxation began in space group P-1 with 28 atoms in the primitive cell, and ended within 0.03 Å of the higher symmetry of space group P2_1/m.", "The crystal lies 41 meV per atom above another structure of this formula, a measured one (COD 9012372) in space group Pbcm.", "The electrons with a U may settle in several states, and this is the lowest that a search found in this cell."]}, "run_times": {"this_property": ["Our DFT code, r²SCAN+U single point with density of states, 2 runs (56 atoms, 36 k-points, 270-point k-mesh for the density of states, spin-polarised): 4.7 to 5.2 min each on 16 vCPUs (AMD EPYC).", "Of these, the runs added for the analysis of the shells (methods run: r²SCAN+U) used 74 vCPU-minutes.", "Of these, the runs added for the analysis of the band edges (methods run: r²SCAN+U) used 84 vCPU-minutes.", "A calculation may also rest on runs that weren't added for it."]}}